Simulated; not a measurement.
{"formula": "MnInZrSe3", "space_group": "Cmcm", "property": "phonon spectrum", "method": {"name": "harmonic phonons by finite displacements in r²SCAN", "program": "Our DFT code for the forces and phonopy 4.13 for the interpolation, with our own scripts for the force constants and sums", "known_error": "In our tests of r²SCAN, 11 of 136 crystals with a measured structure had an imaginary mode, and in 7 crystals whose lowest mode was at 20i to 73i cm⁻¹, VASP's lay within 9 cm⁻¹ of it."}, "notes": ["The force constants are from frozen waves at 6 distinct wavevectors, on a superlattice that is at least 7 Å across. The softest waves were calculated again with more k-points.", "The electrons are smeared by 0.15 eV, which weakens any anomaly that comes from the Fermi surface.", "The zone's boundary is listed only where a wave doubles the cell.", "The k-points can move a metal's low modes far: in our tests a denser mesh raised one by half in one metal, and made a large imaginary one real in another.", "The dispersion's lines are in the reciprocal axes of the conventional cell, and run from Γ up to the wave that doubles the primitive cell. A point with * is interpolated, which is least sure for the lowest branches, and can make a real mode imaginary. On a superlattice under 10 Å across, a low mode with * can be off by half or more, as one was in our test of HfVGe. A mode with * that lies below the lowest calculated one may be the interpolation's own error.", "A negative frequency is an imaginary one.", "Wavevectors q are in the reciprocal axes of the conventional cell. After ≡ comes the shortest equivalent one.", "The remaining notes are on the crystal's structure and ground state.", "Without a U, r²SCAN can turn an insulating sulfide or selenide with moments into a metal, as r²SCAN did GaV₄S₈ in our tests, though most such metals had no gap in HSE06 either.", "r²SCAN can give a metal moments that are too large, or that the real one lacks, and can choose the wrong order."], "caution": "Some of these results are doubtful; see the notes after them.", "values": {"has_imaginary_modes": true, "most_imaginary_frequency_cm-1": -12, "most_imaginary_at": "q = (1/2, 1/2, 0)", "highest_frequency_cm-1": 260, "optical_frequencies_at_gamma_cm-1": [11, 26, 30, 34, 40, 56, 58, 59, 63, 65, 84, 84, 86, 105, 117, 126, 126, 138, 140, 144, 145, 161, 172, 177, 180, 184, 200, 201, 208, 219, 237, 250, 258], "frequencies_at_zone_boundary_cm-1": {"q = (1/2, 1/2, 0)": [-12, -11, 38, 38, 53, 59, 60, 62, 71, 73, 80, 86, 87, 93, 98, 110, 113, 129, 131, 133, 148, 150, 155, 160, 164, 175, 176, 179, 180, 194, 199, 201, 218, 230, 248, 257], "q = (1/2, 1/2, 1/2)": [-10, -10, 38, 38, 56, 56, 66, 66, 74, 74, 83, 83, 93, 93, 113, 113, 116, 116, 131, 131, 150, 150, 158, 158, 165, 165, 180, 180, 191, 191, 200, 200, 224, 224, 254, 254], "q = (1, 0, 0) ≡ (0, 1, 0)": [10, 19, 27, 28, 32, 34, 40, 48, 49, 55, 64, 65, 69, 74, 81, 84, 106, 117, 124, 125, 138, 140, 142, 146, 164, 171, 172, 180, 186, 200, 201, 208, 219, 249, 251, 260], "q = (0, 0, 1/2)": [19, 19, 23, 23, 26, 26, 40, 40, 55, 55, 70, 70, 77, 77, 81, 81, 106, 106, 126, 126, 139, 139, 145, 145, 163, 163, 180, 180, 195, 195, 204, 204, 229, 229, 255, 255], "q = (1, 0, 1/2) ≡ (0, 1, 1/2)": [22, 22, 28, 28, 35, 35, 47, 47, 49, 49, 66, 66, 76, 76, 84, 84, 106, 106, 124, 124, 139, 139, 144, 144, 162, 162, 179, 179, 197, 197, 205, 205, 234, 234, 258, 258]}, "dispersion_cm-1": {"(ζ, 0, 0)": {"ζ = 0": [0, 0, 0, 11, 26, 30, 35, 40, 56, 58, 59, 63, 65, 84, 84, 86, 105, 117, 126, 126, 138, 140, 144, 145, 161, 172, 177, 180, 184, 200, 201, 208, 219, 237, 250, 258], "ζ = 1/2*": [-14, -8, 37, 39, 55, 58, 59, 62, 71, 73, 80, 86, 87, 93, 98, 110, 113, 128, 132, 133, 148, 150, 155, 160, 164, 175, 176, 179, 180, 194, 200, 201, 218, 230, 248, 257], "ζ = 7/12*": [-18, 12, 38, 39, 50, 56, 57, 62, 70, 73, 81, 83, 86, 94, 99, 110, 112, 130, 131, 134, 146, 147, 156, 159, 165, 174, 176, 179, 179, 194, 200, 202, 220, 229, 249, 256], "ζ = 1": [10, 19, 27, 28, 32, 34, 40, 48, 49, 55, 64, 65, 69, 74, 81, 84, 106, 117, 124, 125, 138, 140, 142, 146, 164, 171, 172, 180, 186, 200, 201, 208, 219, 249, 251, 260]}, "(0, ζ, 0)": {"ζ = 0": [0, 0, 0, 11, 26, 30, 35, 40, 56, 58, 59, 63, 65, 84, 84, 86, 105, 117, 126, 126, 138, 140, 144, 145, 161, 172, 177, 180, 184, 200, 201, 208, 219, 237, 250, 258], "ζ = 1/2*": [9, 15, 20, 27, 28, 31, 32, 42, 55, 59, 62, 64, 65, 79, 82, 85, 106, 116, 125, 125, 138, 140, 143, 147, 162, 172, 173, 180, 186, 200, 201, 208, 219, 244, 249, 259], "ζ = 1": [10, 19, 27, 28, 32, 34, 40, 48, 49, 55, 64, 65, 69, 74, 81, 84, 106, 117, 124, 125, 138, 140, 142, 146, 164, 171, 172, 180, 186, 200, 201, 208, 219, 249, 251, 260]}, "(0, 0, ζ)": {"ζ = 0": [0, 0, 0, 11, 26, 30, 35, 40, 56, 58, 59, 63, 65, 84, 84, 86, 105, 117, 126, 126, 138, 140, 144, 145, 161, 172, 177, 180, 184, 200, 201, 208, 219, 237, 250, 258], "ζ = 1/4*": [9, 15, 16, 25, 31, 32, 32, 42, 51, 56, 56, 70, 70, 80, 83, 86, 105, 113, 126, 126, 138, 140, 144, 145, 160, 169, 179, 180, 189, 199, 202, 207, 222, 234, 251, 257], "ζ = 1/2": [19, 19, 23, 23, 26, 26, 40, 40, 55, 55, 70, 70, 77, 77, 81, 81, 106, 106, 126, 126, 139, 139, 145, 145, 163, 163, 180, 180, 195, 195, 204, 204, 229, 229, 255, 255]}}, "density_of_states": {"bin_width_cm-1": 20, "percent_of_modes": [2, 8, 10, 10, 9, 7, 10, 6, 12, 5, 6, 5, 6], "percent_imaginary": 1.8}, "mean_frequency_cm-1": null, "zero_point_energy_meV_per_atom": null, "vibrational_entropy_J_per_K_mol_atoms": null, "isochoric_heat_capacity_J_per_K_mol_atoms": null}, "structure": {"cell": {"a": 3.897, "b": 14.374, "c": 10.391}, "sites": [["Mn", "4c", 0, 0.4501, 0.25], ["In", "4c", 0, 0.7435, 0.25], ["Zr", "4a", 0, 0, 0], ["Se", "4c", 0, 0.0623, 0.25], ["Se", "8f", 0, 0.3683, 0.0413]], "relaxed_in": "r²SCAN", "starting_structure": "a calculated one from the Alexandria database"}, "ground_state": {"method": "r²SCAN", "program": "our DFT code", "energy_above_hull_meV_per_atom": 77, "magnetic_order": "antiferromagnetic", "kind_of_order_is_decided_in_this_method": false}, "notes_on_the_results": {"notes": ["There are imaginary modes at 2 of the 6 wavevectors that were calculated. The lowest calculated mode is 12i cm⁻¹ at q = (1/2, 1/2, 0). It has 100% of its kinetic energy on In, and moves the atoms mostly along c. In moves furthest. So in r²SCAN the crystal would distort at 0 K, but that functional can invent such a mode in a magnetic metal. In our test it gave a stable ferromagnet (hcp Co) a mode of about 250i cm⁻¹ in two codes, where PBEsol has a real one at 266 cm⁻¹.", "The sums over the modes don't count as values, since they need every mode to be real. With every imaginary mode, which is 1.8% of all, taken as a real one of the same size, the sums over the zone give a mean frequency of 124 cm⁻¹, a zero-point energy of 23.0 meV per atom, and at 298 K an entropy of 43.8 and a heat capacity of 24.0 J/(K·mol of atoms). The lowest gap in the spectrum runs from 208 to 218 cm⁻¹.", "The forces are those of its calculated antiferromagnetic order at 0 K.", "The remaining notes are on the crystal's structure and ground state.", "The magnetic order is undecided, since the lowest states are too close to rank with confidence."]}, "run_times": {"this_property": ["Our DFT code, r²SCAN single point, 98 runs (spin-polarised): from 42 s (24 atoms, 128 k-points) to 29 min (48 atoms, 128 k-points) on 16 vCPUs, summing to 10 h.", "phonopy, phonon spectrum and thermal properties from given force constants (12 atoms): 2 s on 4 vCPUs (AMD EPYC).", "phonopy, phonon density of states from given force constants (12 atoms): 2 s on 4 vCPUs (AMD EPYC).", "phonopy, phonon dispersion from given force constants (12 atoms): 2 s on 4 vCPUs (AMD EPYC).", "Together these used 165 vCPU-hours."]}}